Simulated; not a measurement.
{"formula": "CuSe2", "space_group": "P6_3/mmc", "property": "Bader charges", "method": {"name": "r²SCAN, with Bader's analysis of the density", "program": "our DFT code", "known_error": "In our tests on over 100 crystals, our DFT code's and VASP's mean charges of an element differed by 0.01 e in the median, and by about 0.3 e at most, in perchlorates, where our DFT code's match a calculation with all the electrons."}, "notes": ["A Bader charge is not an oxidation state: in a salt it's usually smaller, and in an alloy it also counts how the atoms share the space.", "Our own script averages the atoms' charges, and gives any maximum of the density on a bond between two like atoms of a non-metal or metalloid to those atoms.", "Electrons between the atoms, as in an electride, count as an atom's unless the density has a maximum there."], "caution": "The crystal's structure or ground state is in some doubt; see the notes after the results.", "values": {"mean_charges_e": {"Cu": 0.53, "Se": -0.26}, "mean_basin_volumes_Å3": {"Cu": 12.3, "Se": 24.9}}, "structure": {"cell": {"a": 3.846, "c": 9.711}, "sites": [["Cu", "2a", 0, 0, 0], ["Se", "4f", "1/3", "2/3", 0.129]], "relaxed_in": "r²SCAN", "starting_structure": "a calculated one from the Alexandria database"}, "ground_state": {"method": "r²SCAN", "program": "our DFT code", "energy_above_hull_meV_per_atom": 29, "magnetic_order": "none"}, "notes_on_the_results": {"notes": ["The remaining notes are on the crystal's structure and ground state.", "Another structure of this formula, a measured one (COD 4105298) in space group Pnnm, lies 27 meV per atom below the crystal."]}, "run_times": {"this_property": ["Our DFT code, r²SCAN single point with Bader charges (6 atoms, 845 k-points): 25 s on 4 vCPUs (Intel Xeon)."]}}